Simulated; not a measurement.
{"formula": "V4O5F7", "space_group": "P2_1", "property": "relaxed structure and formation energy", "method": {"name": "r²SCAN+U (U = 1 eV on V)", "program": "dft", "known_error": "On oxides and halides with a U in our tests, it missed measured formation enthalpies by 0.03 eV per atom and volumes by 1% on average. Its competing phases and elements may have used any of our builds. Put on one zero, their energies agreed within 0.13 meV per atom in nine of ten, but about one magnetic run in fifty ended in another state."}, "notes": ["The hull is built from a list of measured and predicted phases of these elements, in the same method. Most of those were relaxed by a learned potential and then loosely by DFT, which in a few left the potential's cell as it was.", "The energies of the metals with a U, and of O₂, F₂ and Cl₂, each have a shift that is fitted to measured formation enthalpies.", "In our tests on fluorides of Cr and Co, the method favoured the metal's higher valence by about 0.2 eV per metal atom, which bears on the energy above the hull.", "A label such as V1 counts that element's sites, in the structure's order.", "The formation energy is relative to V's fitted energy, O₂'s fitted energy and F₂'s fitted energy.", "Its gap is called direct or indirect in the zone of the magnetic cell, which is twice as large as the crystal's primitive cell and folds its bands.", "In our tests on five chlorides and bromides, the gap in r²SCAN with a U was up to 1.5 eV too narrow. We have tested no fluoride, whose gap may be several eV too narrow.", "r²SCAN+U can choose the wrong magnetic order, or give one to a crystal that really has none.", "A U can give moments to a compound with one d electron that really has none, as it does the metal SrVO₃, and VO₂, whose ions really pair.", "With a U, an order of the d orbitals can distort a crystal far more than it really does."], "caution": "Some of these results are doubtful; see the notes after them.", "structure": {"cell": {"a": 8.822, "b": 5.126, "c": 9.162, "beta": 108.38}, "sites": [["V", "2a", 0.1122, 0, 0.1446], ["V", "2a", 0.145, 0.4734, 0.6136], ["V", "2a", 0.3554, 0.9335, 0.8805], ["V", "2a", 0.3763, 0.4504, 0.3626], ["O", "2a", 0.0042, 0.0638, 0.2539], ["O", "2a", 0.2504, 0.9012, 0.9954], ["O", "2a", 0.2514, 0.402, 0.5008], ["O", "2a", 0.2929, 0.6912, 0.7551], ["O", "2a", 0.299, 0.1976, 0.2539], ["F", "2a", 0.0475, 0.286, 0.0021], ["F", "2a", 0.0472, 0.7834, 0.5008], ["F", "2a", 0.2067, 0.1837, 0.7548], ["F", "2a", 0.2081, 0.6846, 0.2437], ["F", "2a", 0.447, 0.7819, 0.4925], ["F", "2a", 0.4556, 0.2853, 0.999], ["F", "2a", 0.491, 0.0781, 0.7513]], "relaxed_in": "r²SCAN+U (U = 1 eV on V)", "before_relaxation": {"source": "a calculated one from the Materials Project", "space_group": "C2", "cell": {"a": 9.259, "b": 5.316, "c": 8.904, "beta": 106.97}, "sites": [["V", "4c", 0.1183, 0, 0.8755], ["V", "4c", 0.1236, 0.5509, 0.362], ["O", "2a", 0, 0.9413, 0], ["O", "4c", 0.0033, 0.7913, 0.2967], ["O", "4c", 0.2449, 0.5823, 0.2525], ["F", "2b", 0, 0.4196, 0.5], ["F", "4c", 0.0015, 0.3083, 0.2157], ["F", "4c", 0.2489, 0.7033, 0.5432], ["F", "4c", 0.2492, 0.7088, 0.9546]]}}, "values": {"formation_energy_eV_per_atom": -2.767, "energy_above_hull_meV_per_atom": 11, "band_gap_eV": 1.36, "gap_is_direct": false, "least_direct_gap_eV": 1.39, "density_g_per_cm3": 3.52, "volume_Å3_per_atom": 12.29, "magnetic_order": "antiferromagnetic", "kind_of_order_is_decided_in_this_method": true, "net_moment_μB_per_formula_unit": 0.0, "dimensions_of_bonding": 3, "is_polar": true, "nearest_neighbours_Å": {"V–O": 1.62, "V–F": 1.85}, "neighbours": {"V1": "3 O (1 at 1.62, 1 at 1.92 and 1 at 2.16 Å) and 3 F (1 at 1.92, 1 at 1.93 and 1 at 1.95 Å) [VO₃F₃ octahedron, uneven bonds, angles 81 to 99°]", "V2": "3 O (1 at 1.64, 1 at 1.89 and 1 at 2.11 Å) and 3 F (1 at 1.93, 1 at 1.94 and 1 at 1.95 Å) [VO₃F₃ octahedron, uneven bonds, angles 80 to 99°]", "V3": "2 O at 1.62 and 1.66 Å (104° apart) and 4 F at 1.85 to 2.15 Å [VO₂F₄ octahedron, uneven bonds, angles 77 to 104°]", "V4": "2 O at 1.65 and 1.94 Å and 4 F (2 at 1.91, 1 at 1.95 and 1 at 2.06 Å) [VO₂F₄ octahedron, uneven bonds, angles 82 to 99°]", "O1, O2 and O3": "2 V (1 at 1.62 to 1.64 and 1 at 1.94 to 2.16 Å) (155 to 161° apart)", "O4 and O5": "2 V (1 at 1.65 to 1.66 and 1 at 1.89 to 1.92 Å) (149 to 157° apart)", "F1, F2, F3, F4, F5 and F7": "2 V at 1.91 to 2.07 Å (139 to 158° apart)", "F6": "2 V at 1.85 and 2.15 Å (143° apart)"}, "shortest_distances_of_other_pairs_Å": {"V–V": 3.44}, "lowest_mixture_of_other_formulas": [{"formula": "VOF2", "space_group": "Cc", "share_of_atoms": 0.75, "formation_energy_eV_per_atom": -2.88, "structure_is_from": "our own calculations"}, {"formula": "VO2F", "space_group": "Cc", "share_of_atoms": 0.25, "formation_energy_eV_per_atom": -2.469, "structure_is_from": "the Materials Project"}], "energy_above_that_mixture_meV_per_atom": 11}, "notes_on_the_results": {"notes": ["DFT reaches this structure both by itself and after a learned potential has taken the relaxation's first steps. No distortion of lower symmetry was looked for, except any that an order of spins or orbitals brings, so the crystal may be unstable against one.", "The crystal's relaxation began in space group C2 with 16 atoms in the primitive cell, and didn't keep that symmetry.", "Through their 3 O and 3 F, V1 and V2 each share corners with 6 V (V–O/F–V 149 to 161°). Through their 2 O and 4 F, V3 and V4 each share corners with 6 V (V–O/F–V 139 to 161°).", "Another structure of this formula, one from the Materials Project in space group P1, lies 5 meV per atom below the crystal, which counts as a tie, and has nearly the same volume.", "Occupations of the d shells' natural orbitals, out of 1 for each spin, with U = 1 eV on V: V1, majority 0.95, 0.35, 0.29, 0.28, 0.21 and minority 0.31, 0.22, 0.21, 0.20, 0.09; V2, majority 0.93, 0.36, 0.33, 0.28, 0.21 and minority 0.30, 0.22, 0.20, 0.19, 0.09; V3, majority 0.39, 0.37, 0.32, 0.29, 0.28 and minority 0.36, 0.32, 0.29, 0.27, 0.21; V4, majority 0.94, 0.36, 0.33, 0.25, 0.22 and minority 0.29, 0.21, 0.20, 0.18, 0.09.", "The electrons with a U may settle in several states, and this is the lowest that a search found in this cell. The orbitals with a U have less symmetry than the starting structure, and the atoms were free to follow."]}, "run_times": {"relaxation_and_ground_state": ["The learned potential PET-OMat, first guess at the structure, which DFT may not use (16 atoms): 9 s on 4 vCPUs (AMD EPYC).", "r²SCAN+U single point, 8 runs (16 atoms): from 16 s (98 k-points, light settings) to 2.2 min (63 k-points, spin-polarised) on 4 vCPUs (Intel Xeon), summing to 7.6 min.", "r²SCAN+U single point, 34 runs (spin-polarised): from 9 s (16 atoms, 128 k-points, light settings) to 3.9 min (64 atoms, 48 k-points) on 16 vCPUs, summing to 35 min.", "r²SCAN+U search for the lowest filling of the orbitals, 2 runs (16 atoms, 15 k-points, spin-polarised, light settings): 2.3 min each on 4 vCPUs (Intel Xeon).", "r²SCAN+U search for the lowest filling of the orbitals (64 atoms, 4 k-points, spin-polarised, light settings): 17 s on 16 vCPUs (AMD EPYC).", "r²SCAN+U relaxation, 14 runs: from 23 s (16 atoms, 98 k-points, 8 steps) to 24 min (64 atoms, 36 k-points, spin-polarised, 19 steps) on 16 vCPUs (Intel Xeon), summing to 68 min.", "r²SCAN+U single point (16 atoms, 64 k-points, spin-polarised): 81 s on 4 vCPUs (Intel Xeon).", "r²SCAN+U single point, 7 runs (spin-polarised, light settings): from 47 s (32 atoms, 49 k-points) to 3.3 min (64 atoms, 32 k-points) on 16 vCPUs (Intel Xeon), summing to 8.7 min.", "r²SCAN+U single point with band energies, 2 runs (64 atoms, 48 k-points, spin-polarised): 4.3 min (bands at 43 k-points) and 5.9 min (bands at 50 k-points) on 16 vCPUs (Intel Xeon).", "Together these used 33 vCPU-hours."]}}